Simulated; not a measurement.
{"formula": "CaPd2Si2", "space_group": "I4/mmm", "property": "surface energy and work function", "of": {"face": "(1 0 1)", "terminations": ["Ca, with Pd at 0.96 Å beneath it as cut", "Pd, with Si at 0.50 Å beneath it as cut"]}, "method": {"name": "r²SCAN on a slab", "program": "dft", "known_error": "In our r²SCAN tests, work functions were 0.2 eV too low on average and up to 0.7 (37 faces of 16 crystals), and five elements' mean surface energies within 21% of measurement; compounds' are untested."}, "notes": ["The surface stress is rough: in our test on one face of a metal, it went from 0.8 to 1.9 N/m with the mesh and the thickness.", "The cut breaks 17.8 Ca–Pd (3.24 Å), 17.8 Ca–Si (3.19 Å), 8.9 Pd–Pd (2.96 Å) and 8.9 Pd–Si (2.45 Å) bonds per nm², for the two new faces together.", "The slab's two sides differ, so its energy and stress are their means, and any pair of numbers is in the order of the terminations.", "The slab is bare and stoichiometric. A learned potential (PET-OMat) chose its cut and starting positions, from which r²SCAN relaxed it, with its middle held. A reconstruction may have been missed, and no other thickness was tried."], "values": {"mean_surface_energy_J_per_m2": 1.28, "work_function_eV": [2.24, 4.92], "mean_tensile_surface_stress_averaged_over_directions_N_per_m": 0.7, "outer_atoms_move_out_from_slab_middle_A": [{"Ca": -0.21}, {"Pd": -0.29}]}, "structure": {"cell": {"a": 4.189, "c": 9.892}, "sites": [["Ca", "2a", 0, 0, 0], ["Pd", "4d", 0, 0.5, 0.25], ["Si", "4e", 0, 0, 0.3792]], "relaxed_in": "r²SCAN", "starting_structure": "a calculated one from the Materials Project", "slab": {"atoms": 20, "thickness_A": 15.4, "surface_cell": {"a": 4.19, "b": 5.77, "gamma": 111.3}}}, "ground_state": {"method": "r²SCAN", "program": "dft", "energy_above_hull_meV_per_atom": 0, "magnetic_order": "none"}, "notes_on_the_results": {"notes": ["Another cut of this face gives 1.24 J/m²."]}, "run_times": {"this_property": ["The learned potential PET-OMat, first guess at the structure, which DFT may not use (5 atoms): 10 s on 4 vCPUs (AMD EPYC).", "The learned potential PET-OMat, screening and relaxations of candidate slabs, 3 runs (at most 112 atoms): from 31 s (1 face) to 1.9 min (13 faces) on 16 vCPUs (AMD EPYC), summing to 3.0 min.", "r²SCAN relaxation in a fixed cell, 5 runs (cell with vacuum, 4 steps): from 56 s (15 atoms, 81 k-points) to 5.5 min (40 atoms, 35 k-points) on 16 vCPUs, summing to 14 min.", "r²SCAN single point, 6 runs: from 34 s (10 atoms, 1,274 k-points) to 2.9 min (40 atoms, 70 k-points, cell with vacuum) on 16 vCPUs, summing to 7.6 min.", "r²SCAN single point, 4 runs: from 39 s to 70 s (both of those: 5 atoms, 2,366 k-points) on 4 vCPUs (Intel Xeon), summing to 3.6 min.", "Together these used 6.7 vCPU-hours.", "These runs were for 5 cuts of its faces together."]}}